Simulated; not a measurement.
{"formula": "Zr3Ni4Si4", "space_group": "Immm", "property": "electric field gradients and quadrupole couplings", "method": {"name": "r²SCAN", "program": "our DFT code", "known_error": "In our tests on 74 crystals, 83 quadrupole couplings of various elements lay typically 10% from the measured ones, and within 25% four times in five, though small ones can be far off."}, "notes": ["The gradients are for atoms at rest. Vzz is the tensor's principal value of largest size. A coupling is the size of eQVzz/h, for the isotope's tabulated quadrupole moment Q (Stone, IAEA, INDC(NDS)-0833, 2021). A site's number counts its element's sites in the structure's order.", "The gradient at Ni is less sure than the known error says. In our repeats of gradients over 0.3 × 10²¹ V/m² that passed our other checks, our DFT code's and VASP's sizes differed by over a quarter at 17 of 48 sites of Ni and 12 of 44 of Ir, against 4% of all others."], "caution": "Some of these results are doubtful; see the notes after them.", "values": {"sites": {"Zr1": {"Vzz_1e21_V_per_m2": 1.47, "asymmetry": 0.52, "isotope": "91Zr", "quadrupole_coupling_size_MHz": 6.24, "highest_NQR_line_MHz": 1.79}, "Zr2": {"Vzz_1e21_V_per_m2": -4.22, "asymmetry": 0.87, "isotope": "91Zr", "quadrupole_coupling_size_MHz": 17.9, "highest_NQR_line_MHz": 4.85}, "Ni": {"Vzz_1e21_V_per_m2": -1.52, "asymmetry": 0.92, "Vzz_axis": "at 50° to its shortest bond (to Si)", "isotope": "61Ni", "quadrupole_coupling_size_MHz": 5.95, "highest_NQR_line_MHz": 3.37}, "Si1": {"Vzz_1e21_V_per_m2": 2.47, "asymmetry": 0.22}, "Si2": {"Vzz_1e21_V_per_m2": -1.79, "asymmetry": 0.74}}}, "structure": {"cell": {"a": 3.857, "b": 6.365, "c": 12.684}, "sites": [["Zr", "2a", 0, 0, 0], ["Zr", "4j", 0.5, 0, 0.3731], ["Ni", "8l", 0, 0.3013, 0.3233], ["Si", "4h", 0, 0.1939, 0.5], ["Si", "4i", 0, 0, 0.2139]], "relaxed_in": "r²SCAN", "starting_structure": "a calculated one from the Alexandria database"}, "ground_state": {"method": "r²SCAN", "program": "our DFT code", "energy_above_hull_meV_per_atom": 0, "magnetic_order": "none"}, "notes_on_the_results": {"notes": ["By Löwdin's projections, Ni's d orbitals hold 8.86 electrons, and dxy + dx²−y² − (dxz + dyz)/2 − dz² is +0.04, with z along the axis of Vzz. These counts move charge from anions to cations, so they compare only between sites with like neighbours, and to about 0.03 electron. A positive imbalance makes Vzz more positive, but uneven p orbitals, which aren't counted, often outweigh it.", "At Zr1, Zr2, Si1 and Si2, a coarser mesh of k-points may change the gradient by up to a quarter, or by 0.04 × 10²¹ V/m² where it is small.", "Where the asymmetry is near 1, Vzz's sign and axis say little."]}, "run_times": {"this_property": ["Our DFT code, r²SCAN single point with electric field gradients, 2 runs (11 atoms): 10 s (648 k-points) and 13 s (1,280 k-points) on 16 vCPUs (AMD EPYC).", "Our DFT code, r²SCAN single point (11 atoms, 648 k-points): 11 s on 16 vCPUs (AMD EPYC).", "Together these used 9.1 vCPU-minutes."]}}